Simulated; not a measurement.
{"material": "amorphous Ta₀.₉Si₀.₁O₂.₄₅ on GaN", "family": "amorphous insulators on GaN and silicon carbide", "design": {"channel": "GaN", "host": "Ta", "guest": "Si", "share": 0.1, "nitrogen": 0}, "what": "band alignment of amorphous Ta₀.₉Si₀.₁O₂.₄₅ on GaN(0001)", "method": "The line-up is the mean of 10 stacks in r²SCAN, and the insulator's edges are the median of 6 vibrating cells in dielectric-dependent PBE0. All were quenched with the learned potential PET-MAD. The channel's edges are HSE06's, with spin–orbit coupling. The code is our DFT code, but for the channel's lattice and spin–orbit shift and the permittivity, which are VASP's. The interfaces are abrupt, with no interlayer. A stack has a gap if r²SCAN gives it over 0.3 eV at its one k-point. The others are averaged in, and the barriers are unsound if they are the majority. The optical permittivity is from r²SCAN in VASP.", "check_against_measurements": {"summary": "Barriers for holes were compared with 18 photoemission values from three groups, mostly of simple oxides on GaN. A change of insulator within one group's values was 0.63 eV off, against 1.03 eV for predicting no change, but among the metal oxides alone it was hardly better than predicting no change. Barriers for electrons failed the same check (1.6 eV off, no better than no change), and oxynitrides, the interface's own dipole and the other properties are unchecked.", "properties": {"barrier for holes": {"bar": "missed, with an error in a change of 0.63 eV, where 0.5 was allowed and predicting no change gives 1.03", "least_change_taken_as_resolved": "0.65 eV"}}, "failed": {"barrier for electrons": "an error in a change of 1.63 eV, against a bar of 0.50 and 1.60 for predicting no change"}}, "known_limit": "Against 12 measured cases on GaN and SiC, ten of this method's conduction edges were within about 0.8 eV, as often high as low. MgO's was about 3 eV too low, and that of an oxide of Al and Ti 1.5 eV too high. So a change in the barrier for electrons between insulators was no better than predicting none.", "caveats": ["By our own rule, a cell is partly crystallised if its cations' strongest Bragg peak is over half a perfect crystal's. Glassy ones have 0.15 to 0.4 of it, and some lie between.", "The hybrid's gaps of these glasses can miss those of real films by about 2 eV either way. Silica's is 9.9 eV against a measured 8.9 (Afanas'ev and Stesmans, 2000), and MgO's barriers on GaN are 2.3 eV for holes and 0.1 for electrons, against a measured 1.2 and 2.8 (Supardan and colleagues, 2019)."], "against_photoemission": "This very pair wasn't compared. In the check's Ta₂O₅ on GaN, the insulator's conduction edge over the channel's valence edge is 0.78 eV above one group's measured value, and the barrier for holes is 0.44 eV above one group's measured value. This design may miss by another amount.", "percent_of_stacks_with_a_gap": 100.0, "channel_gap_ev": 3.154, "values": {"electron_barrier_ev": 1.327, "hole_barrier_ev": 1.308, "insulator_gap_ev": 5.789, "density_g_cm3": 6.318, "optical_permittivity": 3.67}, "standard_errors_of_sampling": {"electron_barrier_ev": 0.075, "hole_barrier_ev": 0.094, "insulator_gap_ev": 0.099, "density_g_cm3": 0.138, "optical_permittivity": 0.089}, "partly_crystallised_but_counted_with_the_rest": {"stacks": "0 of 10", "cells_of_the_glass": "0 of 6"}, "definitions": "The barrier for holes is the channel's valence edge less the insulator's, and that for electrons is the insulator's conduction edge less the channel's. By our own rule, the glass's valence edge passes over one filled level for every 20 anions, which in oxides usually puts it 0.2 to 0.7 eV under the highest, and with nitrogen can put it further. Its conduction edge passes over up to as many empty levels that are spread over fewer than ten atoms.", "run_times": ["r²SCAN and HSE06 on the channel's crystal in our DFT code (4 atoms): 11 s on 16 vCPUs (Intel Xeon).", "melt, quench and vibrations of the glass with PET-MAD, 6 runs (100 atoms): 1,555 to 1,980 s each on 4 vCPUs (AMD EPYC).", "r²SCAN relaxation of the glass in our DFT code, 6 runs (100 atoms): 198 to 371 s each on 16 vCPUs (AMD EPYC, Intel Xeon).", "levels of the glass in our DFT code, once with HSE06 and twice with dielectric-dependent PBE0, 6 runs (100 atoms): 230 to 503 s each on 16 vCPUs (AMD EPYC, Intel Xeon).", "melt and quench of the insulator on the channel with PET-MAD, 10 runs (284 atoms): 719 to 1,578 s each on 16 vCPUs (AMD EPYC, Intel Xeon).", "r²SCAN relaxation of the stack in our DFT code, 10 runs (374 atoms): 384 to 669 s each on 16 vCPUs (AMD EPYC, Intel Xeon)."]}